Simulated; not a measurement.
{"formula": "Sr2Ag9In3", "space_group": "Cmcm", "property": "electric field gradients and quadrupole couplings", "method": {"name": "r²SCAN", "program": "dft", "known_error": "In our tests on 74 crystals, 83 quadrupole couplings of various elements lay typically 10% from the measured ones, and within 25% four times in five, though small ones can be far off."}, "notes": ["Spin–orbit coupling is left out, which can move the gradients at and beside In. In our tests it moved some heavy elements' by next to nothing, and Bi's in Bi₂Se₃ by over half."], "caution": "Some of these results are doubtful; see the notes after them.", "structure": {"cell": {"a": 14.358, "b": 8.602, "c": 9.853}, "sites": [["Sr", "8g", 0.1539, 0.1698, 0.25], ["Ag", "4c", 0, 0.8454, 0.25], ["Ag", "8f", 0, 0.3406, 0.0219], ["Ag", "8g", 0.0961, 0.5455, 0.25], ["Ag", "16h", 0.164, 0.1819, 0.5898], ["In", "4a", 0, 0, 0], ["In", "8e", 0.3141, 0, 0]], "relaxed_in": "r²SCAN", "starting_structure": "a calculated one from the Alexandria database"}, "values": {"sites": null}, "ground_state": {"method": "r²SCAN", "program": "dft", "energy_above_hull_meV_per_atom": 16, "magnetic_order": "none"}, "notes_on_the_results": {"notes": ["The gradients are for atoms at rest. Vzz is the tensor's principal value of largest size, in 10²¹ V/m², and η its asymmetry. C_Q is the size of eQVzz/h, for ¹¹⁵In, which has spin 9/2 and Q = +772 mb (Stone, IAEA, INDC(NDS)-0833, 2021). A site's number counts its element's sites in the structure's order. None is given as a value, since a gradient at In didn't settle.", "At In1, Vzz = +5.39 along a and η = 0.73, so ¹¹⁵In has C_Q = 101 MHz and its highest NQR line at 16.0 MHz. A coarser mesh of k-points changes it by 10%.", "The gradient at In2 didn't settle, since its Vzz of about +0.78 changes by 0.44 on a coarser mesh of k-points.", "By Löwdin's projections, In1's p orbital along the axis of Vzz holds 0.84 electrons, and the two across it 0.94 each on average. These counts move charge from anions to cations, so they compare only between sites with like neighbours, and to about 0.03 electron. In our tests an imbalance of under 0.2 electron followed the gradient poorly.", "Vzz at other sites: Sr +1.70, Ag1 +3.05, Ag2 −3.54, Ag3 +4.60, Ag4 +4.79 (with η = 0.90, so of unsure sign).", "At another element's site that isn't called unsure, a coarser mesh of k-points may change the gradient by up to a quarter, or by 0.04 × 10²¹ V/m² where it is small."]}, "run_times": {"this_property": ["r²SCAN single point with electric field gradients, 2 runs (28 atoms): 33 s (96 k-points) and 51 s (180 k-points) on 16 vCPUs (Intel Xeon).", "r²SCAN single point (28 atoms, 144 k-points): 3.2 min on 16 vCPUs (Intel Xeon).", "Together these used 74 vCPU-minutes."]}}